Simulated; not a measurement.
{"formula": "ScAgAuZn", "space_group": "F-43m", "property": "optical response and colour of a metal", "method": {"name": "r²SCAN", "program": "dft", "known_error": "In our tests on 21 metals, its reflectance near 633 nm missed the measured one by 4 percentage points in the median, but by 19 to 28 in copper, TiN and AuAl₂, and in an earlier test by 38 in VN."}, "notes": ["The spectrum is that of independent particles, without local fields or spin–orbit coupling. The free electrons' damping isn't calculated, but taken as 0.1 eV. The transitions between bands are smeared by 0.1 eV, and their lifetimes, which would smooth peaks and dips, are left out.", "A reflectance is a flat surface's at normal incidence, and the colour is that of its mirror reflection in daylight. They and ε are means over polarisations. The film is free-standing and has that mean ε, and the sunlight is AM1.5G. The sphere is far smaller than the wavelength, and a value for a range is a mean over photon energy. The dip is the lowest clear local minimum from 390 to 750 nm, and its place is only rough.", "r²SCAN puts the filled d bands of Ag and Au too high, so any transitions from them begin too low, in a true metal by some tenths of an eV.", "The lowest plasmon is taken as the first energy at which ε₁ rises through zero with an ε₂ under 2, or under 5 if that zero is sharp. The strongest peak of energy loss can lie far higher. Over 8 eV ε₁ often grazes zero, so the plasmon can be many eV wide, and another zero could have counted. Its energy hasn't been tested against measurement."], "values": {"unscreened_plasma_energy_of_free_electrons_eV": 5.72, "lowest_plasmon_eV": 12.01, "interband_onset_eV": null, "reflectance_percent": {"450 nm": 34, "550 nm": 47, "633 nm": 65, "650 nm": 69}, "permittivity_at_633_nm": {"ε1": -7.2, "ε2": 6.8}, "dip_in_reflectance": {"wavelength_nm": 440, "reflectance_percent": 32}, "interband_ε2": {"0.5 eV": 50, "0.75 eV": 47, "1 eV": 41, "1.25 eV": 23, "1.5 eV": 13, "2 eV": 6.4, "3 eV": 8.7, "5 eV": 9.9}, "plasmonic_quality_−ε1/ε2_at_633_nm": 1.1, "colour_CIELAB": {"L*": 75, "a*": 7, "b*": 15, "C*": 17}, "sunlight_absorbed_by_an_opaque_piece_percent": 34, "daylight_through_a_10_nm_film_percent": 48, "absorption_of_a_small_sphere_in_water_um2_per_um3": {"400 to 700 nm": 27, "700 to 1350 nm": 3.8}, "mean_interband_ε2_from_800_to_2500_nm": 34}, "structure": {"cell": {"a": 6.518}, "sites": [["Sc", "4a", 0, 0, 0], ["Ag", "4c", 0.25, 0.25, 0.25], ["Au", "4d", 0.75, 0.75, 0.75], ["Zn", "4b", 0.5, 0.5, 0.5]], "relaxed_in": "r²SCAN", "starting_structure": "a calculated one from the Open Quantum Materials Database"}, "ground_state": {"method": "r²SCAN", "program": "dft", "energy_above_hull_meV_per_atom": 51, "magnetic_order": "none"}, "notes_on_the_results": {"notes": ["The mean ε₁ first rises through zero at 2.71 eV, but with an ε₂ of 6.9 that is too damped to count as a plasmon. The lowest zero that is sharp, or has little loss, is the plasmon at 12.01 eV.", "Up to 8 eV, the mean ε₂ of the transitions between bands has local peaks of 12 at 3.2 eV, 11 at 5.3 eV and 5.8 at 6.9 eV. It is already over 1 at 0.3 eV, the lowest energy that is looked at, so no onset is given. A clear window, in which it stays under 1 just above the plasmon, is looked for only where the plasmon lies under 5 eV.", "Between 0.5 and 5 eV, a small sphere of it in water absorbs with its most prominent peak at 2.68 eV, where its cross-section for each volume is 34 μm² per μm³ and ε is −0.38 + 7.1i. By 5 eV that cross-section has risen further, to 45. The sphere's plasmon needs ε₁ near −3.5 and a small ε₂."]}, "run_times": {"this_property": ["r²SCAN single point with independent-particle optics (4 atoms, 1,024 k-points, 59 bands, k·p interpolation between the k-points): 22 s on 4 vCPUs (AMD EPYC)."]}}